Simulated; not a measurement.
{"formula": "Ba5Ru2O10", "space_group": "P6_3/mmc", "property": "band gap", "method": {"name": "HSE06, without phonons or spin–orbit coupling", "program": "dft", "known_error": "In our one test on a magnet of a 4d or 5d metal HSE06's gap was about 2 eV wider than the measured one, and in 44 magnetic insulators of 3d metals it missed by 0.7 eV on average."}, "notes": ["Whether the gap is direct is judged in the zone of the magnetic cell, which is twice as large as the crystal's primitive cell and folds its bands.", "The remaining notes are on the crystal's structure and ground state.", "A real form can lie above another if it is made at high pressure or temperature. DFT can also misrank two forms, as r²SCAN puts rutile above anatase, and hcp Co above bcc.", "r²SCAN can choose the wrong magnetic order, or give one to a crystal that really has none."], "caution": "The crystal's structure or ground state is in some doubt; see the notes after the results.", "structure": {"cell": {"a": 5.968, "c": 17.892}, "sites": [["Ba", "2c", "1/3", "2/3", 0.25], ["Ba", "4e", 0, 0, 0.1355], ["Ba", "4f", "1/3", "2/3", 0.0156], ["Ru", "4f", "1/3", "2/3", 0.6733], ["O", "2a", 0, 0, 0], ["O", "6h", 0.813, 0.626, 0.25], ["O", "12k", 0.4878, 0.9756, 0.6165]], "relaxed_in": "r²SCAN", "starting_structure": "a measured one from the Crystallography Open Database"}, "values": {"band_gap_eV": 2.34, "gap_type": "direct", "least_direct_gap_eV": 2.34}, "ground_state": {"method": "r²SCAN", "program": "dft", "energy_above_hull_meV_per_atom": 9, "band_gap_eV": 1.28, "magnetic_order": "antiferromagnetic"}, "notes_on_the_results": {"notes": ["The remaining notes are on the crystal's structure and ground state.", "The crystal lies 9 meV per atom above another structure of this formula, one built by analogy with a form of Ba₅Nb₂O₁₀, in space group C222_1.", "The ground state leaves out spin–orbit coupling, which is strong on Ru, and can change or remove the moments, and with them the order and any gap."]}, "run_times": {"this_property": ["HSE06 single point with band energies (68 atoms, 6 k-points, bands at 3 k-points, spin-polarised): 23 min on 32 vCPUs (AMD EPYC)."]}}